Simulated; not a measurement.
{"formula": "LuCo3B2", "space_group": "P6/mmm", "property": "the elastic constants, and the bulk, shear and Young's moduli, in a hybrid", "method": {"name": "small strains in a hybrid, starting from the crystal as relaxed in r²SCANh", "program": "dft", "run_in": "r²SCANh", "in_general": "The crystal is strained slightly along each independent direction, in the hybrid that relaxed it and its own magnetic order. Each cell's atoms are relaxed on a coarse k-mesh, and r²SCAN's change of stress on a fine one corrects for that, except in a magnetic or correlated insulator, or where a strain nearly closes r²SCAN's gap. The moduli are Hill's means at 0 K. The DFT code relaxes the crystal and each strained cell's atoms, and gives the stresses. Our own scripts combine them and fit the constants.", "caveats": ["Those differ slightly, which adds to the error of any difference between the runs, and can by itself fail a check."]}, "caution": "Some of these results are doubtful; see the notes after them.", "values": {"bulk_modulus_in_GPa": 175, "shear_modulus_in_GPa": 137, "Young's_modulus_in_GPa": 326}, "structure": {"cell": {"a": 5.002, "c": 2.959}, "sites": [["Lu", "1a", 0, 0, 0], ["Co", "3g", 0.5, 0, 0.5], ["B", "2c", "1/3", "2/3", 0]], "relaxed_in": "r²SCANh", "starting_structure": "a measured one from the Crystallography Open Database"}, "notes_on_the_results": {"notes": ["The DFT code strained the relaxed crystal in r²SCANh. Its largest moment is 1.16 μB. Its stresses are corrected for a coarse k-mesh by runs of r²SCAN. r²SCAN has next to no gap there, so that correction is rough. With unscreened exchange a metal's shear constants may be further off. HSE06 is poor for d metals. In a magnetic alloy or element, r²SCANh has several states of the d orbitals, and one of lower symmetry may lie below this one. In our tests in HSE06 one did in four of eight such metals, by 0.04 to 0.21 eV per atom.", "Elastic constants in GPa (atoms relaxed under strains of about 2%, x along a and y in the plane of a and b, averaged over magnetic domains): C₁₁ = 342, C₁₂ = 83.2, C₁₃ = 94.3, C₃₃ = 344, C₄₄ = 154.", "A polycrystal, by Hill's mean: bulk modulus 175 GPa, shear modulus 137 GPa, Young's modulus 326 GPa, Poisson's ratio 0.19.", "With 300 k-points on the coarse mesh in place of 225, the bulk and shear moduli are 173 and 138 GPa, and single strains' stiffnesses move by up to 4%.", "Held at the hybrid's lattice and not its own, and with its atoms relaxed, r²SCAN gives a bulk modulus of 200 GPa and a shear modulus of 136 GPa."], "on_the_method": {"caveats": ["The DFT code strained the relaxed crystal in r²SCANh. Its largest moment is 1.16 μB. Its stresses are corrected for a coarse k-mesh by runs of r²SCAN.", "With 300 k-points on the coarse mesh in place of 225, the bulk and shear moduli are 173 and 138 GPa, and single strains' stiffnesses move by up to 4%.", "r²SCAN has next to no gap there, so that correction is rough. With unscreened exchange a metal's shear constants may be further off. HSE06 is poor for d metals. In a magnetic alloy or element, r²SCANh has several states of the d orbitals, and one of lower symmetry may lie below this one. In our tests in HSE06 one did in four of eight such metals, by 0.04 to 0.21 eV per atom.", "Its ground state is ferrimagnetic by opposed spins, unequal in size or number, on sites that are all alike in the starting structure."]}}, "run_times": {"this_calculation": ["r²SCAN relaxation in a fixed cell for the elastic constants, 14 runs (6 atoms, 4,508 k-points, spin-polarised, 3 steps): 1.8 to 12 min each on 16 vCPUs, summing to 56 min.", "r²SCANh relaxation in a fixed cell for the elastic constants, 7 runs (6 atoms, 225 k-points, spin-polarised): from 1.9 min (1 step) to 18 min (3 steps) on 16 vCPUs (AMD EPYC), summing to 59 min.", "r²SCAN single point for the elastic constants, 26 runs (6 atoms, spin-polarised): from 8 s (225 k-points) to 21 s (300 k-points) on 4 vCPUs (AMD EPYC), summing to 5.3 min.", "r²SCAN single point for the elastic constants, 14 runs (6 atoms, 4,508 k-points, spin-polarised): 54 s to 3.0 min each on 16 vCPUs, summing to 25 min.", "r²SCANh single point for the elastic constants, 6 runs (6 atoms, 300 k-points, spin-polarised): 2.1 to 7.7 min each on 16 vCPUs, summing to 24 min.", "Together these used 44 vCPU-hours."]}}